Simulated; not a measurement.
{"formula": "CdGa4Sb4Se", "space_group": "R3m", "property": "point defect", "of": {"defect": "Sb vacancy", "site": ["Sb", "3a", 0, 0, 0.9478]}, "method": {"name": "r²SCAN+rVV10 supercell at one k-point, searched from several starting structures in PBEsol, corrected for its size, and set against HSE06's band edges", "program": "VASP 6.6.1, with our DFT code for the band edges and the permittivity, and pydefect 0.10.1 for the correction", "known_error": "Seven anion vacancies' levels were 0.6 eV from measured ones on average; formation energies were 0.5 eV off for Schottky and Frenkel pairs, nearly all in halides, and a like calculation of neutral oxygen vacancies was 0.8 eV off."}, "notes": ["The remaining notes are on the crystal's structure and ground state.", "The ground state's two gaps alone don't show whether spin–orbit coupling has inverted the bands.", "With spin–orbit coupling a gap in r²SCAN+rVV10 is usually too narrow, unless the bands are inverted, so it needn't be nearer the real one than the gap without."], "caution": "Some of these results are doubtful; see the notes after them.", "values": {"host_band_gap_eV": 0.8, "stable_charges": [0, -1, -2], "further_charges_may_be_stable": true, "transition_levels": [{"charges": "0/-1", "above_valence_band_eV": 0.18, "below_conduction_band_eV": 0.61}, {"charges": "-1/-2", "above_valence_band_eV": 0.79, "below_conduction_band_eV": 0.01}], "formation_energy_with_fermi_level_at_valence_band_top_eV": {"+3": 2.81, "+2": 2.76, "+1": 2.36, "0": 2.22, "-1": 2.4, "-2": 3.19, "-3": 4.16}, "formation_energy_with_fermi_level_in_mid_gap_eV": 2.0, "growth_for_these_energies": {"favours_the_defect": "most", "chemical_potentials_from_elements_at_0_K_eV": {"Sb": -0.41}, "in_equilibrium_with": ["the phases into which the crystal would decompose, in its place", "elemental Ga", "solid GaSb from the Materials Project"]}, "opposite_growth": {"chemical_potentials_from_elements_at_0_K_eV": {"Sb": 0.0}, "in_equilibrium_with": ["the phases into which the crystal would decompose, in its place", "elemental Sb"], "adds_to_formation_energy_eV": 0.41}, "unpaired_electrons": {"0": 1, "-1": 0, "-2": 1}, "capture_of_a_carrier": {"charge_before": 0, "captures": "electron", "zero_phonon_line_eV": 0.61, "relaxation_energy_eV": 0.22, "mean_phonon_energy_meV": 17, "huang_rhys_factor": 12.6, "classical_barrier_to_nonradiative_capture_eV": 0.18, "emission_peak_if_radiative_eV": 0.4, "emission_width_at_300_K_eV": 0.25}}, "structure": {"cell": {"a": 4.312, "c": 53.007}, "sites": [["Cd", "3a", 0, 0, 0], ["Ga", "3a", 0, 0, 0.1981], ["Ga", "3a", 0, 0, 0.3986], ["Ga", "3a", 0, 0, 0.5979], ["Ga", "3a", 0, 0, 0.7982], ["Sb", "3a", 0, 0, 0.1481], ["Sb", "3a", 0, 0, 0.5479], ["Sb", "3a", 0, 0, 0.7481], ["Sb", "3a", 0, 0, 0.9478], ["Se", "3a", 0, 0, 0.3526]], "relaxed_in": "r²SCAN+rVV10", "starting_structure": "a calculated one, made by putting other elements into a structure from the Materials Project or the Crystallography Open Database and relaxing it with the learned potential PET-OMat"}, "ground_state": {"method": "r²SCAN+rVV10", "program": "our DFT code", "energy_above_hull_meV_per_atom": 7, "magnetic_order": "none"}, "notes_on_the_results": {"notes": ["Charges from +3 to −3 were calculated, in a supercell of 70 atoms whose images lie 11.4 Å apart. There, at one mean-value k-point, away from Γ, VASP relaxed 23 defect structures with PBEsol, and then, with r²SCAN+rVV10, the best at each charge that the defect held. A relaxation stops, often at its first step in the second functional, once it is predicted to gain under 4 meV more in the first or 8 meV in the second, and that gain is counted. One that runs out of steps may have up to 50 meV left. The size correction (after Kumagai and Oba) uses a static permittivity of 13.3, from our DFT code's perturbation theory with r²SCAN. That functional gives this crystal a direct gap of only 0.47 eV, so the permittivity is a rough one, from a coarse k-mesh that avoids the points of high symmetry. Of three sites it is on the one that is lowest at a charge of +3, by 0.34 and 0.36 eV in PBEsol. Its other charges were started only there, and on another site its levels may differ. Of the four sites that Sb has, only three were calculated.", "Aligned by the mean electrostatic potential, HSE06's valence-band top lies 0.13 eV below r²SCAN+rVV10's, and its conduction-band bottom 0.22 eV above r²SCAN+rVV10's, whose gap is 0.44 eV with the supercell's settings. These values leave out spin–orbit coupling, which narrows the ground state's gap by 0.21 eV. Unless it is said below, a deep level stays put while those edges move, so its depth changes by that edge's shift.", "No positive state was found to be stable in the gap (though the crossing (+1/0) lies only 0.14 eV inside the valence band).", "At a charge of 0, with one unpaired electron and 52% of the atoms' spin on two Ga and one Cd, one Cd atom nearby moves 3.1 Å, into the empty site, and then has 3 Ga at 2.65 to 2.79 Å. At a charge of −1, one Cd atom nearby moves 3.0 Å, into the empty site, and then has 3 Ga at 2.52 to 2.73 Å. At a charge of −2, with one unpaired electron and 44% of the atoms' spin on two Ga and one Cd, one Cd atom nearby moves 3.0 Å, into the empty site, and then has 3 Ga at 2.52 to 2.58 Å.", "At a charge of −3 it or the atoms near it can rearrange, but the best such structure that was found misses being stable by 0.18 eV where it comes nearest: one Ga atom nearby moves 2.8 Å, into the empty site, and then has 2 Ga at 2.45 Å and 1 Cd at 2.56 Å.", "These energies put the crystal 7 meV per atom above its competing phases of other formulas, which is within the functional's error, so it is taken as level with them, which narrows the chemical potentials' range or fixes them.", "At a charge of 0 the defect can capture an electron from the conduction-band bottom, which frees 0.61 eV. The atoms then move, by 4.0 amu^½ Å in mass-weighted distance, and give 0.22 eV to phonons, so the emission peaks at 0.40 eV. Of that relaxation, 0.03 eV is the correction for the cell's size, mostly for the ions' polarisation beyond it. The motion and its forces are only those within the cell. By the forces that set off that motion, the phonons' mean energy is 17 meV, and so the Huang–Rhys factor is 13. That makes the band 0.14 eV wide at half its height in the cold, and 0.25 eV at 300 K. The two states' parabolas cross 0.18 eV up, which is the classical barrier to capture without light. Any error in HSE06's gap passes into these energies. Stiff modes rule the phonons' mean energy, so the Huang–Rhys factor is a lower bound. In our tests in GaN, this method's emission peaks were 0.15 to 0.9 eV too low.", "That near the conduction-band bottom, and at so high a charge, (−1/−2) may not lie in the gap at all, given the error of the correction for the cell's size.", "These further numbers aren't settled. At a charge of 0 the search for a trapped hole found one that is bound by 0.26 eV, but only 19% of it lies on its leading atom. The distortion that traps the hole costs 0.23 eV, so that its light would peak at 0.31 eV.", "With the Fermi level at the valence-band top, Se on Sb's site and a distant vacancy of Se together cost 0.5 eV less, so there this vacancy may turn into such a pair.", "The level (−1/−2) lies inside r²SCAN's own conduction band, and would leave the gap if it moved with that edge to HSE06's. At a charge of 0, −1 and −2 it has in effect become Cd on Sb's site beside a vacancy of Cd. No barrier to that change was calculated, so a plain vacancy may persist, with other levels. Only the nearest neighbours are listed, so longer bonds may be left out.", "The remaining notes are on the crystal's structure and ground state.", "In r²SCAN+rVV10, a gap as narrow as this crystal's is often half the real one, or less."]}, "run_times": {"this_property": ["Our DFT code, r²SCAN single point, 2 runs (10 atoms): 5 s (49 k-points) and 10 s (169 k-points) on 4 vCPUs (AMD EPYC 9R45).", "Our DFT code, r²SCAN single point with band energies, 2 runs (10 atoms, 100 k-points): 11 s (bands at 20 k-points) and 19 s (bands at 55 k-points) on 4 vCPUs.", "Our DFT code, HSE06 single point with band energies (10 atoms, 64 k-points, bands at 3 k-points): 2.7 min on 16 vCPUs (AMD EPYC).", "Our DFT code, r²SCAN single point with band energies (10 atoms, 100 k-points, bands at 4 k-points): 11 s on 4 vCPUs (AMD EPYC).", "Our DFT code, r²SCAN DFPT permittivity and Born charges with their ground state (10 atoms, 25 k-points): 5.5 min on 4 vCPUs (AMD EPYC).", "Our DFT code, r²SCAN DFPT Γ-point phonons with their ground state (10 atoms, 25 k-points): 6.0 min on 16 vCPUs (AMD EPYC).", "pydefect, finite-size charge corrections, 33 runs: 2 to 4 s each on 4 vCPUs (AMD EPYC), summing to 1.7 min.", "Its runs, timed or not, include those on the perfect crystal, and any on an element, but not those behind its hull of competing phases."]}}